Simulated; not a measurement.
{"formula": "SrRu2Al2B", "space_group": "P4/mmm", "property": "optical response and colour of a metal", "method": {"name": "r²SCAN", "program": "dft", "known_error": "In our tests on 21 metals, its reflectance near 633 nm missed the measured one by 4 percentage points in the median, but by 19 to 28 in copper, TiN and AuAl₂, and in an earlier test by 38 in VN."}, "notes": ["The spectrum is that of independent particles, without local fields or spin–orbit coupling. The free electrons' damping isn't calculated, but taken as 0.1 eV. The transitions between bands are smeared by 0.1 eV, and their lifetimes, which would smooth peaks and dips, are left out.", "A reflectance is a flat surface's at normal incidence, and the colour is that of its mirror reflection in daylight. They and ε are means over polarisations. The film is free-standing and has that mean ε, and the sunlight is AM1.5G. The sphere is far smaller than the wavelength, and a value for a range is a mean over photon energy.", "The lowest plasmon is taken as the first energy at which ε₁ rises through zero with an ε₂ under 2, or under 5 if that zero is sharp. The strongest peak of energy loss can lie far higher. Over 8 eV ε₁ often grazes zero, so the plasmon can be many eV wide, and another zero could have counted. Its energy hasn't been tested against measurement."], "structure": {"cell": {"a": 4.22, "c": 5.741}, "sites": [["Sr", "1a", 0, 0, 0], ["Ru", "2e", 0, 0.5, 0.5], ["Al", "2h", 0.5, 0.5, 0.2548], ["B", "1b", 0, 0, 0.5]], "relaxed_in": "r²SCAN", "starting_structure": "a calculated one from the Alexandria database"}, "values": {"unscreened_plasma_energy_of_free_electrons_eV": 3.85, "least_unscreened_plasma_energy_over_polarisations_eV": 3.72, "polarisation_of_plasmon_and_onset": "none, as they are those of the mean ε", "lowest_plasmon_eV": 15.31, "interband_onset_eV": null, "reflectance_percent": {"450 nm": 39, "550 nm": 34, "633 nm": 37, "650 nm": 37}, "permittivity_at_633_nm": {"ε1": 4.3, "ε2": 10}, "interband_ε2": {"0.5 eV": 15, "0.75 eV": 26, "1 eV": 20, "1.25 eV": 14, "1.5 eV": 8.2, "2 eV": 9.9, "3 eV": 9.0, "5 eV": 7.0}, "colour_CIELAB": {"L*": 66, "a*": 3, "b*": -4, "C*": 5}, "sunlight_absorbed_by_an_opaque_piece_percent": 55, "daylight_through_a_10_nm_film_percent": 42, "width_of_hyperbolic_range_eV": 0.0, "absorption_of_a_small_sphere_in_water_um2_per_um3": {"400 to 700 nm": 16, "700 to 1350 nm": 11}, "mean_interband_ε2_from_800_to_2500_nm": 18}, "ground_state": {"method": "r²SCAN", "program": "dft", "energy_above_hull_meV_per_atom": 58, "magnetic_order": "none"}, "notes_on_the_results": {"notes": ["The free electrons' plasma energy is 3.85 eV (3.9 across c and 3.7 along c). The mean ε₁ first rises through zero at 1.52 eV, but with an ε₂ of 8.3 that is too damped to count as a plasmon. The lowest zero that is sharp, or has little loss, is the plasmon at 15.31 eV.", "Up to 8 eV, the mean ε₂ of the transitions between bands has local peaks of 26 at 0.8 eV, 12 at 2.6 eV and 7.6 at 5.8 eV. It is already over 1 at 0.3 eV, the lowest energy that is looked at, so no onset is given. A clear window, in which it stays under 1 just above the plasmon, is looked for only where the plasmon lies under 5 eV.", "Between 0.5 and 5 eV, a small sphere of it in water absorbs with its most prominent peak at 1.50 eV, where its cross-section for each volume is 17 μm² per μm³ and ε is −0.69 + 7.7i. By 5 eV that cross-section has risen further, to 63. The sphere's plasmon needs ε₁ near −3.5 and a small ε₂.", "From 4.20 eV to 5.18 eV, ε₁ is negative for one polarisation and positive for another, and that is the widest of several such stretches. But to count as hyperbolic it has to be larger in size than ε₂ in both, and no such range is 0.05 eV wide. Within that stretch it comes nearest at 4.40 eV, where ε is 3.0 + 8.8i across c and −2.1 + 8.0i along c."]}, "run_times": {"this_property": ["r²SCAN single point with independent-particle optics (6 atoms, 576 k-points, 73 bands, k·p interpolation between the k-points): 39 s on 4 vCPUs (AMD EPYC)."]}}